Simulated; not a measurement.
{"formula": "Mg3FeAl8Si10O36", "space_group": "C2", "property": "orbital make-up of the electronic states", "method": {"name": "r²SCAN+U (U = 2.5 eV on Fe), with Löwdin's projections of the states", "program": "our DFT code", "known_error": "In our tests on eleven compounds of Cr to Ni, VASP's U, which acts on other orbitals than our DFT code's, gave the d states 1 to 9 points more of the valence edge, in one made the lowest empty state another band's, and moved the d states' centre up by up to 0.4 eV and the anion's p down by up to 0.6 in the five where those were compared, while another choice of orbitals often changes a share by 10 to 60% of itself."}, "notes": ["Our DFT code projects the states on free atoms' orbitals, made orthogonal by Löwdin's method, and our own script averages over energy, so counts and shares are approximate.", "A shell's centre is the mean energy of the middle 80% of its filled states, over all its element's atoms, and its marks are the means around their 10% and 90% points. Its count includes its share of the bonds, so a formally empty shell has one too.", "What a shell has below the lowest energy that is counted, as in the 2s bands of N, O and F, is left out, so its count can be short.", "Energies are from the valence-band top, and states are counted down to −12 eV. A shell may have gaps between its marks, so its centre is a mean and needn't be a level. Weight in a distant band can pull a mark far out, and the centre too.", "The U lowers the filled states of the shell that it acts on and raises the empty ones, so these figures depend on its size.", "The shares of the highest filled and the lowest empty state are means over any states that are degenerate with them. Those within 0.3 eV can differ, since a flatter band nearby can outweigh that state.", "The rest of the states lies in shells that aren't named, such as most elements' outer s, or in no orbital, as between the atoms. Most metals' empty p shells aren't projected on, so their neighbours' counts and shares take in part of that weight.", "The remaining notes are on the crystal's structure and ground state.", "In our tests on oxides, the gap in r²SCAN with a U missed measured ones by 0.5 eV on average, and was about as often too wide as too narrow.", "r²SCAN+U can choose the wrong magnetic order, or give one to a crystal that really has none."], "caution": "The crystal's structure or ground state is in some doubt; see the notes after the results.", "structure": {"cell": {"a": 9.755, "b": 17.137, "c": 9.352, "beta": 89.9}, "sites": [["Mg", "2a", 0, 0.0002, 0], ["Mg", "2a", 0, 0.3251, 0], ["Mg", "2b", 0, 0.3253, 0.5], ["Fe", "2b", 0, -0.0002, 0.5], ["Al", "4c", 0.1917, 0.2133, 0.7506], ["Al", "4c", 0.1923, 0.1122, 0.2495], ["Al", "4c", 0.247, 0.412, 0.5005], ["Al", "4c", 0.2508, 0.4122, 1.0003], ["Si", "2a", 0, 0.1627, 0], ["Si", "2b", 0, 0.1645, 0.5], ["Si", "4c", 0.0789, 0.4699, 0.7518], ["Si", "4c", 0.0779, 0.8543, 0.2496], ["Si", "4c", 0.236, 0.5274, 0.2486], ["Si", "4c", 0.2378, 0.7979, 0.7497], ["O", "4c", 0.0773, 0.4998, 0.2438], ["O", "4c", 0.0803, 0.8278, 0.7485], ["O", "4c", 0.0831, 0.1004, 0.0993], ["O", "4c", 0.083, 0.2263, 0.6002], ["O", "4c", 0.0838, 0.2252, 0.9016], ["O", "4c", 0.0864, 0.1026, 0.4031], ["O", "4c", 0.1006, 0.415, 0.61], ["O", "4c", 0.1039, 0.4147, 0.8922], ["O", "4c", 0.1023, 0.9097, 0.1091], ["O", "4c", 0.1055, 0.9073, 0.3928], ["O", "4c", 0.1876, 0.539, 0.7502], ["O", "4c", 0.1835, 0.7838, 0.2473], ["O", "4c", 0.1895, 0.3362, 0.1089], ["O", "4c", 0.188, 0.3354, 0.392], ["O", "4c", 0.1889, 0.9888, 0.8917], ["O", "4c", 0.1972, 0.9887, 0.6077], ["O", "4c", 0.2514, 0.6189, 0.2497], ["O", "4c", 0.2478, 0.706, 0.7515]], "relaxed_in": "r²SCAN+U (U = 2.5 eV on Fe)", "starting_structure": "a calculated one from the Materials Project"}, "values": {"filled_shells": {"Fe 3d": {"electrons_per_atom": 6.2, "centre_eV": -3.22, "lower_mark_eV": -6.0, "upper_mark_eV": -0.2}, "Al 3p": {"electrons_per_atom": 0.7, "centre_eV": -5.39, "lower_mark_eV": -7.6, "upper_mark_eV": -3.1}, "Si 3p": {"electrons_per_atom": 0.9, "centre_eV": -6.0, "lower_mark_eV": -7.9, "upper_mark_eV": -3.6}, "O 2p": {"electrons_per_atom": 5.2, "centre_eV": -4.38, "lower_mark_eV": -7.6, "upper_mark_eV": -2.3}}, "shares_within_0.3_eV_of_the_valence_band_top_percent": {"Fe 3d": 92, "O 2p": 6, "the rest": 2}, "shares_within_0.3_eV_of_the_conduction_band_bottom_percent": {"Fe 3d": 93, "O 2p": 3, "the rest": 3}, "shares_of_the_highest_filled_state_percent": {"Fe 3d": 92, "O 2p": 6, "the rest": 2}, "shares_of_the_lowest_empty_state_percent": {"Fe 3d": 83, "O 2p": 3, "Si 3p": 1, "the rest": 13}, "other_spins_edge_below_the_valence_band_top_eV": 1.37, "other_spins_edge_above_the_conduction_band_bottom_eV": 0.28, "top_and_bottom_have_opposite_spins": false}, "ground_state": {"method": "r²SCAN+U", "program": "our DFT code", "energy_above_hull_meV_per_atom": 3, "magnetic_order": "ferromagnetic", "kind_of_order_is_decided_in_this_method": false}, "notes_on_the_results": {"notes": ["The remaining notes are on the crystal's structure and ground state.", "The magnetic order is undecided, since the lowest states are too close to rank with confidence. The spins lie 9.4 Å or more apart and hardly couple, so they would be paramagnetic at all but the lowest temperatures.", "The electrons with a U may settle in several states, and this is the lowest that a search found in this cell."]}, "run_times": {"this_property": ["Our DFT code, r²SCAN+U single point with density of states (58 atoms, 3×3×3 k-mesh, 294-point k-mesh for the density of states, spin-polarised): 8.8 min on 16 vCPUs (AMD EPYC)."]}}